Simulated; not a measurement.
{"formula": "Y3Cu2", "space_group": "P4/mbm", "property": "electric field gradients and quadrupole couplings", "method": {"name": "r²SCAN", "program": "dft", "known_error": "In our tests on 74 crystals, 83 quadrupole couplings of various elements lay typically 10% from the measured ones, and within 25% four times in five, though small ones can be far off."}, "notes": ["The gradients are for atoms at rest. Vzz is the tensor's principal value of largest size. A coupling is the size of eQVzz/h, for the isotope's tabulated quadrupole moment Q (Stone, IAEA, INDC(NDS)-0833, 2021). A site's number counts its element's sites in the structure's order."], "caution": "Some of these results are doubtful; see the notes after them.", "values": {"sites": {"Y1": {"Vzz_1e21_V_per_m2": 2.37, "asymmetry": 0.0}, "Y2": {"Vzz_1e21_V_per_m2": 4.54, "asymmetry": 0.24}, "Cu": {"Vzz_1e21_V_per_m2": 6.08, "asymmetry": 0.74, "Vzz_axis": "at right angles to c", "isotope": "63Cu", "quadrupole_coupling_size_MHz": 32.3, "highest_NQR_line_MHz": 17.6}}}, "structure": {"cell": {"a": 7.108, "c": 4.666}, "sites": [["Y", "2a", 0, 0, 0], ["Y", "4h", 0.169, 0.669, 0.5], ["Cu", "4g", 0.3803, 0.8803, 0]], "relaxed_in": "r²SCAN", "starting_structure": "a guess, made by putting other elements into another crystal's structure, and relaxing or resizing it with learned potentials"}, "ground_state": {"method": "r²SCAN", "program": "dft", "energy_above_hull_meV_per_atom": 43, "magnetic_order": "none"}, "notes_on_the_results": {"notes": ["By Löwdin's projections, Cu's d orbitals hold 9.69 electrons, and dxy + dx²−y² − (dxz + dyz)/2 − dz² is +0.02, with z along the axis of Vzz. These counts move charge from anions to cations, so they compare only between sites with like neighbours, and to about 0.03 electron. A positive imbalance makes Vzz more positive, but uneven p orbitals, which aren't counted, often outweigh it.", "At Y1 and Y2, a coarser mesh of k-points may change the gradient by up to a quarter, or by 0.04 × 10²¹ V/m² where it is small.", "The remaining notes are on the crystal's structure and ground state.", "Another structure of this formula, one from Alexandria in space group Cmmm, lies 7 meV per atom below the crystal."]}, "run_times": {"this_property": ["r²SCAN single point with electric field gradients (10 atoms, 1,664 k-points): 20 s on 16 vCPUs (Intel Xeon).", "r²SCAN single point with electric field gradients (10 atoms, 784 k-points): 32 s on 4 vCPUs (Intel Xeon).", "r²SCAN single point (10 atoms, 350 k-points): 27 s on 4 vCPUs (Intel Xeon).", "Together these used 9.3 vCPU-minutes."]}}